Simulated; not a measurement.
{"formula": "Gd(OH)2Cl", "space_group": "P2_1/m", "property": "Mössbauer parameters", "of": {"nucleus": "155Gd"}, "method": {"name": "r²SCAN", "program": "dft", "known_error": "In our tests its isomer shifts missed 17 measured ones by 0.02 mm/s on average, of a range of 0.7."}, "notes": ["The parameters are for atoms at rest. Velocities are for the γ ray of 86.5 keV. The coupling is eQVzz, for the ground level's tabulated quadrupole moment Q of +1270 mb (Stone, IAEA, INDC(NDS)-0833, 2021).", "The isomer shift is against a source in SmPd₃, from the density at the nucleus by a straight line that is fitted to the measured shifts of 17 sites. Thirteen of those sites are in closely related silicides, and none is in an oxide. In our tests on three metals, Vzz was 0.4 to 1.6 times the measured one.", "Spin–orbit coupling is left out, which can move the gradients at and beside Gd. In our tests it moved some heavy elements' by next to nothing, and Bi's in Bi₂Se₃ by over half.", "The gradients are those of the magnetic state, whose order, uneven filling of the orbitals or slight distortion can give a site a gradient or an asymmetry that the structure's symmetry forbids.", "The remaining notes are on the crystal's structure and ground state.", "The gap in r²SCAN is typically 20 to 30% too narrow, by our tests.", "r²SCAN can choose the wrong magnetic order, or give one to a crystal that really has none."], "values": {"sites": {"Gd": {"isomer_shift_mm_per_s": 0.57, "quadrupole_coupling_mm_per_s": 6.89, "Vzz_1e21_V_per_m2": 15.6, "asymmetry": 0.06, "Vzz_axis": "at 49° to its shortest bond (to O)"}}}, "structure": {"cell": {"a": 6.163, "b": 3.747, "c": 6.72, "beta": 110.95}, "sites": [["Gd", "2e", 0.1983, 0.25, 0.3741], ["O", "2e", 0.0652, 0.25, 0.6629], ["O", "2e", 0.6016, 0.25, 0.4158], ["H", "2e", 0.181, 0.25, 0.805], ["H", "2e", 0.6164, 0.25, 0.2775], ["Cl", "2e", 0.7435, 0.25, 0.9369]], "relaxed_in": "r²SCAN", "starting_structure": "a measured one from the Crystallography Open Database"}, "ground_state": {"method": "r²SCAN", "program": "dft", "energy_above_hull_meV_per_atom": 0, "magnetic_order": "antiferromagnetic"}, "notes_on_the_results": {"notes": ["No hyperfine field is given, since in our tests at Eu and Gd its contact part was 3 to 8 times the whole measured field."]}, "run_times": {"this_property": ["r²SCAN single point with electric field gradients (24 atoms, 135 k-points, spin-polarised): 21 s on 16 vCPUs (AMD EPYC)."]}}